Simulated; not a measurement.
{"formula": "C14H14O3P2S", "space_group": "P-1", "property": "band gap", "method": {"name": "HSE06, without phonons or spin–orbit coupling, but for the values that name the coupling", "program": "dft", "known_error": "In our tests on crystals of molecules or rare-gas atoms, HSE06's gap was 2 to 4.6 eV narrower than our G₀W₀'s and 3.8 narrower than one measured band gap, though 0.3 above one edge of absorption."}, "notes": ["HSE06's band edges were sought on its k-mesh, at points where the ground state's bands lie at or near their edges, and where its own levels pointed to a narrower gap. So a place that symmetry doesn't fix is usually taken from those bands, and is only rough.", "Coordinates of k are in the reciprocal axes of the conventional cell."], "caution": "The crystal's structure or ground state is in some doubt; see the notes after the results.", "structure": {"cell": {"a": 8.971, "b": 9.307, "c": 10.901, "alpha": 113.89, "beta": 93.66, "gamma": 118.33}, "sites": [["C", "2i", -0.0379, 0.2864, 0.2233], ["C", "2i", 0.0963, 0.8876, 0.8919], ["C", "2i", 0.1093, 0.6127, 0.785], ["C", "2i", 0.1603, 0.1203, 0.6839], ["C", "2i", 0.225, 0.9612, 1.0162], ["C", "2i", 0.1792, 0.3651, 0.9421], ["C", "2i", 0.2379, 0.6859, 0.9103], ["C", "2i", 0.2953, 0.8603, 1.0262], ["C", "2i", 0.2997, 0.7678, 0.5387], ["C", "2i", 0.3125, 0.7661, 0.4116], ["C", "2i", 0.4442, 0.2767, 0.57], ["C", "2i", 0.4547, 0.2713, 0.441], ["C", "2i", 0.4159, 0.7493, 0.6122], ["C", "2i", 0.4393, 0.7426, 0.3563], ["H", "2i", -0.042, 0.0333, 0.1165], ["H", "2i", 0.0698, 0.4811, 0.6934], ["H", "2i", 0.0608, 0.3417, 0.3206], ["H", "2i", 0.0755, -0.0193, 0.5903], ["H", "2i", 0.1081, 0.406, 0.0125], ["H", "2i", 0.2716, 0.0979, 0.105], ["H", "2i", 0.1978, 0.7823, 0.5799], ["H", "2i", 0.2231, 0.7832, 0.3558], ["H", "2i", 0.2553, 0.1205, 0.7521], ["H", "2i", 0.2552, 0.3264, -0.0109], ["H", "2i", 0.3625, 0.2853, 0.3849], ["H", "2i", 0.3968, 0.9166, 0.1219], ["H", "2i", 0.4042, 0.7489, 0.7103], ["H", "2i", 0.4491, 0.7398, 0.2568], ["P", "2i", 0.2722, 0.2954, 0.6327], ["P", "2i", 0.3396, 0.5685, 0.9313], ["O", "2i", 0.1514, 0.2964, 0.5346], ["O", "2i", 0.3803, 0.4881, 0.785], ["O", "2i", 0.5054, 0.6965, 0.0534], ["S", "2i", 0.0123, 0.1647, 0.7755]], "relaxed_in": "r²SCAN+rVV10", "starting_structure": "a measured one from the Crystallography Open Database"}, "values": {"band_gap_eV": 4.34, "gap_type": "indirect, but nearly direct", "valence_top_at": "near k = (0.15, 0.22, 0.17)", "conduction_bottom_at": "zone-boundary point k = (0.5, 0, 0)", "least_direct_gap_eV": 4.37, "least_direct_gap_at": "near k = (0.34, 0.21, −0.15)", "band_gap_with_spin_orbit_eV": 4.35}, "ground_state": {"method": "r²SCAN+rVV10", "program": "dft", "energy_above_hull_meV_per_atom": 138, "band_gap_eV": 3.44, "magnetic_order": "none"}, "notes_on_the_results": {"notes": ["At their nearest, the two edges' k-points lie 0.27 Å⁻¹ apart.", "The gap with spin–orbit coupling is HSE06's, plus the 0.01 eV that the coupling adds to the gap in r²SCAN on this structure.", "The remaining notes are on the crystal's structure and ground state.", "The crystal's relaxation moved far from the starting structure.", "Its volume ends 6% smaller than in the measured structure from which it began. The calculation leaves out thermal and zero-point expansion."]}, "run_times": {"this_property": ["HSE06 single point with band energies (68 atoms, 12 k-points, bands at 8 k-points): 86 s on 32 vCPUs (Intel Xeon).", "r²SCAN single point, 2 runs (68 atoms): 12 s (18 k-points) and 33 s (72 k-points) on 16 vCPUs (Intel Xeon).", "r²SCAN single point with band energies, 3 runs (68 atoms, 18 k-points): from 18 s (bands at 15 k-points) to 53 s (bands at 69 k-points) on 16 vCPUs (Intel Xeon), summing to 2.0 min.", "r²SCAN+SOC single point with band energies (68 atoms, 18 k-points, with a search for the band edges over many further k-points): 45 s on 16 vCPUs (Intel Xeon).", "Together these used 1.7 vCPU-hours.", "Of these, the runs added for a study of the band edges with spin–orbit coupling (methods run: r²SCAN, r²SCAN+SOC) used 57 vCPU-minutes.", "A calculation may also rest on runs that weren't added for it."]}}